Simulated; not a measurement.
{"formula": "Zn2Ta2O7", "space_group": "C2/c", "property": "lattice thermal conductivity", "of": {"temperature_K": 600}, "method": {"name": "the phonons' Boltzmann equation by relaxation times, with three-phonon and isotope scattering, and wave-like tunnelling between branches, on forces from r²SCAN", "program": "The DFT code and phono3py 4.13, with our own scripts for the force constants", "known_error": "In our tests near 300 K, some in PBEsol, crystals that were too anharmonic for this method or had imaginary modes came out at 0.3 to 4 times the measured value."}, "notes": ["The crystal is taken as perfectly ordered, and any mixing of its elements on one kind of site, as in a solid solution, would usually lower the conductivity, and greatly if their masses differ widely.", "An element's sites are numbered in the order in which the structure lists them.", "Wavevectors q are in the reciprocal axes of the conventional cell.", "The values leave out spin–orbit coupling.", "The remaining notes are on the crystal's structure and ground state.", "In a wide-gap oxide of Ti, V, Nb, Ta, Mo or W, the gap in r²SCAN is typically 0 to 15% below the measured edge of absorption, by our tests."], "caution": "Some of these results are doubtful; see the notes after them.", "values": {"conductivity_W_per_m_K": null}, "structure": {"cell": {"a": 6.713, "b": 8.558, "c": 11.084, "beta": 111.13}, "sites": [["Zn", "8f", 0.203, 0.0646, 0.4962], ["Ta", "8f", 0.3002, 0.2179, 0.804], ["O", "4e", 0, 0.7502, 0.25], ["O", "8f", 0.1121, 0.1172, 0.0777], ["O", "8f", 0.1547, 0.2945, 0.3586], ["O", "8f", 0.186, 0.4738, 0.1236]], "relaxed_in": "r²SCAN", "starting_structure": "a guess, made by putting other elements into another crystal's structure, and relaxing or resizing it with learned potentials"}, "ground_state": {"method": "r²SCAN", "program": "dft", "energy_above_hull_meV_per_atom": 77, "magnetic_order": "none"}, "notes_on_the_results": {"notes": ["The conductivity isn't settled, since the fitted force constants give imaginary phonons, among them one of 22i cm⁻¹ at q = (1/7, 0, −19/35) (in the Brillouin zone of C2/c), moving the atoms mostly along b, with 50% of its kinetic energy on Ta, 31% on O (15% on O4) and 19% on Zn, so the crystal may be unstable at 0 K in this method, though the error from the fit or the k-points can be as large in a soft mode.", "With the imaginary modes simply left out, phono3py gives 1.4 W/(m K) at 600 K, as a mean over directions, with principal values from 1.2 to 1.6. That is by relaxation times and tunnelling, and without four-phonon scattering. It may be far off, and counts as no value. In our test in DFT, five real crystals with modes of up to 110i cm⁻¹ came out at 0.3 to 1.9 times their measured conductivities.", "Its harmonic spectrum, by frozen waves, leaves it unsettled whether any mode is imaginary. The lowest came out at 8i cm⁻¹ at Γ.", "The remaining notes are on the crystal's structure and ground state.", "The crystal's relaxation moved far from the starting structure.", "Learned potentials relaxed some other structures of this formula and put them higher, and DFT didn't calculate them, so one may still be lower."]}, "run_times": {"this_property": ["Drawing of randomly displaced supercells: 3 s on 4 vCPUs (AMD EPYC).", "r²SCAN single point, 62 runs: from 7 s (110 atoms, 2 k-points) to 37 s (110 atoms, 2×2×2 k-mesh) on 16 vCPUs (AMD EPYC), summing to 16 min.", "r²SCAN single point, 12 runs: from 19 s to 22 s (both of those: 88 atoms, 2 k-points) on 4 vCPUs (AMD EPYC), summing to 4.2 min.", "r²SCAN DFPT permittivity and Born charges with their ground state (22 atoms, 32 k-points, further k-points of its own for the field's response): 14 s on 16 vCPUs (AMD EPYC).", "phono3py, harmonic phonons, after a fit of force constants to given forces (22 atoms, 350 q-points): 3.1 min on 16 vCPUs (AMD EPYC).", "phono3py, phonon Boltzmann transport by relaxation times with three-phonon scattering, after a fit of force constants to given forces (22 atoms, 350 q-points): 9.6 min on 16 vCPUs (AMD EPYC).", "Together these used 7.9 vCPU-hours."]}}